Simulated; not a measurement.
{"formula": "Ti2MoGa3", "space_group": "Cmmm", "property": "magnetic moments under pressure", "method": {"name": "r²SCAN, from cells of slightly less and more volume with the shape and atoms relaxed, at 0 K", "program": "dft", "known_error": "In our tests of r²SCAN on three strongly magnetic metals, the net moment's fall with pressure was within 12% of the measured one in two of them, but three times too small in YFe₂, and in 29 crystals whose d ln m/d ln V was 1 or more, another meta-GGA found no magnetic order in half, and typically differed by a factor of two in the rest."}, "caution": "The crystal's structure or ground state is in some doubt; see the notes after the results.", "values": {"log_moment_slope_with_log_volume": 3.86, "hydrostatic_bulk_modulus_GPa": 145}, "structure": {"cell": {"a": 4.147, "b": 12.922, "c": 3.448}, "sites": [["Ti", "4i", 0, 0.336, 0], ["Mo", "2c", 0.5, 0, 0.5], ["Ga", "2a", 0, 0, 0], ["Ga", "4j", 0, 0.1582, 0.5]], "relaxed_in": "r²SCAN", "starting_structure": "a calculated one from the Alexandria database"}, "ground_state": {"method": "r²SCAN", "program": "dft", "energy_above_hull_meV_per_atom": 45, "magnetic_order": "antiferromagnetic", "kind_of_order_is_decided_in_this_method": false}, "notes_on_the_results": {"notes": ["With 2% less and more volume (steps of 0.02 in ln V), and the shape and atoms relaxed, in the same magnetic order, the pressure changes by +3.03 and −2.78 GPa, which is a bulk modulus of 145 GPa. Each 1% of volume changes a by 0.31%, b by 0.36% and c by 0.33%.", "The integral of the spin density's size, which is 0.11 μB per atom, changes by −8.11% when squeezed and by +7.33% when stretched, so d ln m/d ln V is 3.86.", "The remaining notes are on the crystal's structure and ground state.", "The magnetic order is undecided, since the lowest states are too close to rank with confidence. Only some starts reach its moments, and DFT often gives such a metal moments that the real one lacks, so this one's may not be real."]}, "run_times": {"this_property": ["r²SCAN relaxation in a fixed cell, 6 runs (12 atoms, 480 k-points, spin-polarised): from 25 s (1 step) to 79 s (4 steps) on 16 vCPUs (AMD EPYC), summing to 3.9 min."]}}